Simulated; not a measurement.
{"title": "Dissociative adsorption, on bare W(110): Hf(NMe₂)₄ dissociates at its bond to NMe₂", "sort": "dissociative adsorption", "process": "Steps of this sort occur in chemical vapour and atomic layer deposition. These molecules and this surface are one of many combinations that were calculated for comparison, and need not be a working process.", "equation": "Hf(NMe₂)₄ → Hf(NMe₂)₃* + NMe₂*", "notation": "A star marks what is bound to the surface. NMe₂ is dimethylamido.", "surface": "bare W(110)", "molecules": ["Hf(NMe₂)₄, tetrakis(dimethylamido)hafnium (TDMAH)"], "series": [{"series": "on several surfaces: Hf(NMe₂)₄ dissociates at its bond to NMe₂", "what_changes": "the surface", "here": "bare W(110)"}, {"series": "on bare W(110): M(NMe₂)₄ dissociates at its bond to NMe₂", "what_changes": "the central atom M", "here": "Hf"}, {"series": "on bare W(110): HfL₄ dissociates at its bond to L", "what_changes": "the ligand L", "here": "NMe₂"}], "method": {"slab": "The slab was cut from the bulk crystal, with 4 atomic layers. The lowest 2 are held at the bulk's places. The cell has r²SCAN+rVV10's own lattice constants. For this record DFT relaxed all but the 32 held atoms of the slab's 64 (W₆₄), in a periodic cell of 10.95 by 10.95 Å at 109° (1.13 nm²) that is 25 Å high.", "dft": "Plane-wave PAW DFT in our DFT code, with a cutoff of 510 eV (around which the plane waves fade out), a 3×3 mesh of k-points centred on Γ, Gaussian smearing of 0.2 eV and a dipole correction. Each gas is one molecule in a box, at the same cutoff. Structures were converged on r²SCAN+rVV10's own forces, to 0.03 eV/Å unless a doubt says otherwise, by our optimiser, in which a learned potential only chooses the next point. Each energy is then a single point with a search for lower electronic states, magnetic ones included. The values in rev-vdW-DF2 and RPBE are such single points on r²SCAN+rVV10's structures, and not those methods' own minima or saddles. RPBE has no dispersion term, so can put a state that dispersion binds, as it does a large adsorbed molecule, far too high.", "search": "Paths were searched with the potential PET-MAD (PET-MAD-S 1.6, learned from r²SCAN without spin), with D3(BJ) added. From 8 choices of reacting atoms it relaxed 224 poses with the bonds half made, tried to climb from 32 of them to saddles, and drove the bonds from 20 other starts, and found 19 paths, repeats included. The choices were of these sorts: over one W atom; with the molecule's Hf brought to a W atom bonded to ten W, and its N to a W atom bonded to ten W; with only the ligand brought to a W atom bonded to ten W. A second learned potential made 190 further searches for saddles and relaxed 200 poses of the adsorbed gas. The path that is given began as the second potential's proposal. 10 of the lowest paths were then tried in DFT. The record gives one that runs downhill from the gas if there is one, and otherwise the lowest, preferring those without side reactions. Each saddle has a negative curvature in DFT, and was followed down on both sides. A lower path, or another reaction altogether, may exist. Any barrier between the gas and the path's start wasn't searched for in DFT.", "zero_point_terms": "They are harmonic, from the vibrations of 14 atoms at and around the reacting bonds, with all the others held. Each is for r²SCAN+rVV10's own states, and needn't suit a method whose value is between others. None is given for a value whose free molecule isn't wholly among those atoms.", "warnings": "The optimiser's points go through the program's interface for dynamics, which can warn of a trajectory's energy whenever the search jumps to an unrelated structure. A real change of electronic state at a given structure shows against its single point, and is then listed as a doubt."}, "known_errors": ["This sort of step missed our check against measurements. Against 10 barriers from the gas to the dissociation of H₂, CH₄ and NH₃ on elemental metals, derived from experiments, r²SCAN+rVV10 was off by 0.34 eV on average (55% of their mean size), and too low in 9. Of 24 differences over 0.3 eV between those cases, r²SCAN+rVV10 had the right sign in 24, and was off by 0.26 eV (35%) on average. Most of the references are for a rigid face, where ours relaxes. That of H₂ on Ru is on the way in from the gas, where ours is a later saddle. No precursor was checked.", "In 97 random steps of this kind, searched with one potential, a second search with twice the tries found a path more than 0.1 eV lower, or one with no barrier, in 16, where barriers averaged 0.9 eV. Three slower ones hadn't ended, and neither search can find a mechanism that wasn't among its routes.", "On our structures, mostly of non-metals, VASP's single points repeated 133 of r²SCAN+rVV10's barriers to 0.008 eV on average (1% of their mean size), and 159 reaction energies to 0.012 eV (1%). A finer k-mesh moved such values by under 0.01 eV on average (under 1%), and by 0.17 eV at most.", "Energies are electronic ones, extrapolated to no smearing, with no zero-point, thermal or entropy terms and no spin–orbit coupling. They hold for this slab and coverage, and the slab's size wasn't varied for this case."], "reacting_bonds": {"site_and_mechanism": "over one W atom", "bonds_to_break": ["Hf65–N76"], "pairs_that_the_search_drew_together": ["Hf65–W52", "N76–W52"]}, "outcome": "One saddle was found on the path.", "values": [{"quantity": "barrier", "definition": "The energy of the saddle less that of the adsorbed complex. The path itself starts 0.06 eV above the latter, and no barrier between those two was calculated.", "eV": {"r²SCAN+rVV10": 0.44, "rev-vdW-DF2": 0.43, "RPBE": 0.44}, "agreement": "The slab's 2 methods with dispersion span 0.01 eV, or 2% of r²SCAN+rVV10's value.", "zero_point_term_to_add_eV": {"r²SCAN+rVV10": -0.01}}, {"quantity": "saddle's energy from the gas", "definition": "The energy of the saddle less that of the reactants apart. It's negative where the saddle lies below the gas's level.", "eV": {"r²SCAN+rVV10": -3.57, "rev-vdW-DF2": -2.99, "RPBE": 0.24}, "agreement": "The slab's 2 methods with dispersion agree on the sign, and span 0.58 eV, or 16% of r²SCAN+rVV10's value. RPBE, without dispersion, has the opposite sign to r²SCAN+rVV10."}, {"quantity": "reverse barrier", "definition": "The energy of the saddle less that of the path's end.", "eV": {"r²SCAN+rVV10": 0.02, "rev-vdW-DF2": 0.03, "RPBE": 0.05}, "agreement": "The slab's 2 methods with dispersion span 0.01 eV.", "zero_point_term_to_add_eV": {"r²SCAN+rVV10": -0.02}}, {"quantity": "adsorption energy", "definition": "The energy of the adsorbed complex less that of the reactants apart. It's negative where the gas binds, before it reacts. Only places near the reacting sites were searched.", "eV": {"r²SCAN+rVV10": -4.02, "rev-vdW-DF2": -3.41, "RPBE": -0.2}, "agreement": "The slab's 2 methods with dispersion agree on the sign, and span 0.61 eV, or 15% of r²SCAN+rVV10's value. RPBE, without dispersion, has the same sign as r²SCAN+rVV10."}, {"quantity": "reaction energy", "definition": "The energy of the path's end less that of the reactants apart. It's negative where the step releases energy. The product is the minimum in which this path ends, and may not be the lowest.", "eV": {"r²SCAN+rVV10": -3.6, "rev-vdW-DF2": -3.01, "RPBE": 0.19}, "agreement": "The slab's 2 methods with dispersion agree on the sign, and span 0.59 eV, or 16% of r²SCAN+rVV10's value. RPBE, without dispersion, has the opposite sign to r²SCAN+rVV10."}, {"quantity": "reaction energy to the lowest product found", "definition": "The same equation's energy, to the lowest product of a separate search over sites and conformers, which a learned potential proposed and DFT relaxed. No path to that product was calculated. This case's series take this value. Its route or site, before it relaxed: over one W atom. In it Hf65 is bonded to N85, N76, N94, C75, W49, W61, W64 and W52; N67 is bonded to C66, C68, W56 and W52.", "eV": {"r²SCAN+rVV10": -4.24, "rev-vdW-DF2": -3.64, "RPBE": -0.4}, "agreement": "The slab's 2 methods with dispersion agree on the sign, and span 0.60 eV, or 14% of r²SCAN+rVV10's value. RPBE, without dispersion, has the same sign as r²SCAN+rVV10."}], "notes": ["No rate is given, since the barrier or the vibrations that were calculated don't support one."], "states": {"about": "All of these are r²SCAN+rVV10's, unless a key names another method. An atom's number is its place in the cell, and a bonded neighbour is any atom within about 1.3 times the sum of the covalent radii, which at a saddle can be a mere contact. Energies count from the surface before the step, with any arriving gas far away. An imaginary wavenumber is from DFT's curvature along a direction that the optimiser's model gave, so its size is a lower limit. Where a molecule has no bound empty level, its LUMO is a state of its box. A d band's centre is taken from 10 eV below the Fermi level to 5 eV above. The dipole is the whole cell's, and is positive where its positive end is on top.", "in_order": [{"state": "the surface before the step", "is": "a minimum", "bonded_neighbours_Å": {"W52": "10 W at 2.68 to 3.16"}, "bader_charges_e": {"W52": -0.06}, "work_function_eV": 4.99, "d_band_centres_from_the_fermi_level_eV": {"W52": -0.2}, "dipole_e_Å": 0.06}, {"state": "the arriving gas", "is": "a molecule of HfC₈H₂₄N₄", "lengths_Å": {"Hf65–N76": 2.03}, "bonded_neighbours_Å": {"Hf65": "N94 2.03, N67 2.03, N76 2.03, N85 2.04", "N76": "C75 1.44, C77 1.45, Hf65 2.03"}, "bader_charges_e": {"Hf65": 2.4, "N76": -1.27}, "homo_lumo_gap_eV": {"r²SCAN+rVV10": 4.44}}, {"state": "the adsorbed complex", "is": "a minimum off the path, the lowest that was found with the gas whole, which may lie at another site", "energy_eV": -4.02, "lengths_Å": {"Hf65–N76": 2.17, "Hf65–W64": 2.97, "Hf65–W52": 3.07}, "bonded_neighbours_Å": {"W52": "N67 2.31, 10 W at 2.74 to 3.25, Hf65 3.07", "W64": "N76 2.30, 10 W at 2.76 to 3.20, Hf65 2.97", "Hf65": "N94 2.07, N67 2.15, N85 2.15, N76 2.17, W64 2.97, W52 3.07, W63 3.07", "N76": "C75 1.46, C77 1.46, Hf65 2.17, W64 2.30"}, "bader_charges_e": {"W52": 0.17, "W64": 0.09, "Hf65": 2.21, "N76": -1.24, "sum over the atoms from the gas": -0.37}, "work_function_eV": 3.17, "dipole_e_Å": 1.2, "other_bonds_since_the_reactants": "W52–N67, W63–Hf65, W63–N85, W64–Hf65 and W64–N76 formed"}, {"state": "the path's start", "is": "a minimum", "energy_eV": -3.96, "lengths_Å": {"Hf65–N76": 2.14, "Hf65–W52": 3.08, "N76–W52": 2.29}, "other_bonds_since_the_reactants": "W63–Hf65, W63–N67, W64–Hf65 and W64–N85 formed"}, {"state": "the saddle", "is": "a saddle", "energy_eV": -3.57, "lengths_Å": {"Hf65–N76": 2.45, "Hf65–W52": 2.85, "N76–W52": 2.37}, "imaginary_wavenumber_per_cm": 65, "bonded_neighbours_Å": {"W52": "N76 2.37, 10 W at 2.67 to 3.23, Hf65 2.85", "Hf65": "N94 2.10, N67 2.17, N85 2.19, N76 2.45, W52 2.85, W64 3.02, W63 3.09", "N76": "C77 1.48, C75 1.49, W52 2.37, W56 2.49, Hf65 2.45"}, "bader_charges_e": {"W52": -0.04, "Hf65": 2.12, "N76": -1.23, "sum over the atoms from the gas": -0.44}, "work_function_eV": 3.13, "dipole_e_Å": 1.22, "other_bonds_since_the_reactants": "W56–N76, W63–Hf65, W63–N67, W64–Hf65 and W64–N85 formed"}, {"state": "the path's end", "is": "a minimum", "energy_eV": -3.6, "lengths_Å": {"Hf65–N76": 3.09, "Hf65–W52": 2.87, "N76–W52": 2.42}, "bonded_neighbours_Å": {"W52": "N76 2.42, 10 W at 2.70 to 3.24, Hf65 2.87", "Hf65": "N94 2.08, N67 2.15, N85 2.15, W52 2.87, W64 2.97, W63 3.09", "N76": "C75 1.47, C77 1.48, W56 2.16, W52 2.42"}, "bader_charges_e": {"W52": -0.07, "Hf65": 2.04, "N76": -1.19, "sum over the atoms from the gas": -0.51}, "work_function_eV": 3.03, "dipole_e_Å": 1.28, "other_bonds_since_the_reactants": "W56–N76, W63–Hf65, W63–N67, W64–Hf65 and W64–N85 formed"}]}, "structures": {"about": "Positions in Å of the reacting groups and the atoms that hold them, with the vacuum along +z. The slab is periodic in its plane, so two bonded atoms may be printed a cell apart. The minima and saddles are r²SCAN+rVV10's.", "the path's start": "W52 4.59 2.61 12.81; W56 7.32 2.58 12.61; W63 2.71 -0.03 12.79; W64 1.81 2.59 12.77; Hf65 3.06 1.68 15.32; C66 3.80 -1.38 15.53; N67 2.76 -0.43 15.10; C68 1.50 -0.96 15.64; H69 3.73 -1.59 16.61; H70 3.67 -2.36 15.03; H71 4.80 -1.02 15.30; H72 1.34 -2.00 15.30; H73 0.64 -0.39 15.28; H74 1.50 -0.95 16.74; C75 5.14 3.94 15.67; N76 4.98 2.61 15.07; C77 6.04 1.77 15.65; H78 6.09 4.39 15.34; H79 4.34 4.62 15.37; H80 5.16 3.87 16.77; H81 5.96 0.74 15.30; H82 5.99 1.80 16.75; H83 7.03 2.13 15.33; C84 1.38 4.39 15.33; N85 1.35 2.97 14.98; C86 0.09 2.45 15.51; H87 2.35 4.85 15.15; H88 1.10 4.56 16.38; H89 0.57 4.95 14.77; H90 -0.01 1.38 15.33; H91 0.01 2.64 16.59; H92 -0.78 2.96 15.04; C93 3.06 0.72 18.38; N94 2.98 1.79 17.40; C95 2.86 3.05 18.10; H96 3.17 -0.25 17.91; H97 3.91 0.86 19.06; H98 2.15 0.69 19.01; H99 2.88 3.90 17.41; H100 1.93 3.11 18.68; H101 3.69 3.20 18.81", "the saddle": "W52 4.59 2.62 12.70; W56 7.26 2.56 12.73; W63 2.72 -0.01 12.79; W64 1.85 2.61 12.80; Hf65 3.50 1.78 15.19; C66 3.82 -1.35 15.52; N67 2.89 -0.30 15.09; C68 1.61 -0.64 15.73; H69 3.75 -1.53 16.60; H70 3.54 -2.32 15.05; H71 4.85 -1.14 15.25; H72 1.36 -1.69 15.52; H73 0.79 -0.04 15.33; H74 1.66 -0.50 16.82; C75 6.10 3.76 15.51; N76 5.79 2.53 14.74; C77 6.37 1.41 15.53; H78 7.18 3.92 15.56; H79 5.63 4.63 15.04; H80 5.72 3.68 16.54; H81 6.18 0.45 15.04; H82 5.97 1.41 16.55; H83 7.46 1.50 15.60; C84 1.89 4.34 15.44; N85 1.67 2.96 14.99; C86 0.43 2.54 15.68; H87 2.89 4.70 15.18; H88 1.74 4.42 16.52; H89 1.14 5.03 14.99; H90 0.05 1.61 15.27; H91 0.61 2.43 16.76; H92 -0.34 3.31 15.52; C93 3.82 1.12 18.12; N94 3.67 2.25 17.22; C95 3.71 3.47 18.00; H96 3.82 0.17 17.58; H97 4.77 1.17 18.69; H98 3.01 1.08 18.86; H99 3.72 4.36 17.38; H100 2.85 3.54 18.68; H101 4.61 3.50 18.64", "the path's end": "W52 4.59 2.62 12.77; W56 7.29 2.56 12.72; W63 2.71 -0.02 12.78; W64 1.82 2.61 12.77; Hf65 3.31 1.79 15.20; C66 3.86 -1.18 15.61; N67 2.81 -0.29 15.10; C68 1.56 -0.78 15.70; H69 3.78 -1.31 16.70; H70 3.77 -2.19 15.17; H71 4.86 -0.82 15.36; H72 1.44 -1.85 15.50; H73 0.69 -0.28 15.29; H74 1.57 -0.64 16.80; C75 6.36 3.95 15.32; N76 6.20 2.69 14.58; C77 6.56 1.62 15.53; H78 7.42 4.11 15.58; H79 5.97 4.82 14.76; H80 5.77 3.94 16.24; H81 6.45 0.64 15.07; H82 5.95 1.69 16.45; H83 7.62 1.71 15.82; C84 1.67 4.32 15.44; N85 1.51 2.94 14.98; C86 0.27 2.46 15.60; H87 2.65 4.72 15.19; H88 1.52 4.38 16.53; H89 0.89 4.98 14.99; H90 0.01 1.46 15.26; H91 0.34 2.47 16.69; H92 -0.57 3.13 15.31; C93 3.81 1.43 18.08; N94 3.71 2.51 17.11; C95 3.88 3.78 17.79; H96 3.65 0.46 17.62; H97 4.81 1.40 18.56; H98 3.07 1.54 18.88; H99 3.85 4.61 17.09; H100 3.10 3.94 18.54; H101 4.84 3.82 18.32"}, "run_times": ["search for the step's paths with the learned potential PET-MAD and D3(BJ) (101 atoms): 2,612 s on 16 vCPUs (Intel Xeon).", "first guesses at the step's saddles with the learned potential PET-MAD and D3(BJ) (101 atoms): 320 s on 16 vCPUs (Intel Xeon).", "searches for saddles and their ends with a learned potential, and not DFT, 3 runs (101 atoms): 47 to 586 s each on one shared H100.", "turning groups about their bonds, with no energies: 2 s on 4 vCPUs (AMD EPYC).", "relaxations with a learned potential, and not DFT, 2 runs (101 atoms): 47 to 62 s each on one shared H100.", "checks of the proposed structures with the learned potential PET-MAD and D3(BJ), 2 runs (101 atoms): 19 to 84 s each on 8 vCPUs (Intel Xeon).", "r²SCAN+rVV10 relaxation in our DFT code, with the learned potential PET-MAD choosing the steps, 9 runs (64 to 101 atoms): 88 to 523 s each on 16 vCPUs (AMD EPYC, Intel Xeon).", "r²SCAN+rVV10 single point in our DFT code, with a search for lower electronic states, 12 runs (64 to 101 atoms): 454 to 977 s each on 16 vCPUs (AMD EPYC, Intel Xeon).", "r²SCAN+rVV10 relaxation of a molecule in our DFT code, with the learned potential PET-MAD choosing the steps (37 atoms): 147 s on 16 vCPUs (AMD EPYC).", "r²SCAN+rVV10 single point of a molecule in our DFT code, with a search for lower electronic states (37 atoms): 45 s on 16 vCPUs (AMD EPYC).", "r²SCAN+rVV10 search for saddles and their ends in our DFT code, with the learned potential PET-MAD choosing the steps (101 atoms): 22,528 s on 16 vCPUs (AMD EPYC).", "search for the lowest product with the learned potential PET-MAD and D3(BJ) (101 atoms): 812 s on 16 vCPUs (AMD EPYC).", "rev-vdW-DF2 single point in our DFT code, with a search for lower electronic states, 2 runs (64 to 101 atoms): 357 to 449 s each on 16 vCPUs (AMD EPYC).", "RPBE single point in our DFT code, with a search for lower electronic states, 2 runs (64 to 101 atoms): 319 to 409 s each on 16 vCPUs (AMD EPYC).", "rev-vdW-DF2 single point of a molecule in our DFT code, with a search for lower electronic states (37 atoms): 27 s on 16 vCPUs (AMD EPYC).", "RPBE single point of a molecule in our DFT code, with a search for lower electronic states (37 atoms): 30 s on 16 vCPUs (Intel Xeon).", "rev-vdW-DF2 single points on 3 structures in our DFT code, with a search for lower electronic states (101 atoms): 1,430 s on 16 vCPUs (AMD EPYC).", "RPBE single points on 3 structures in our DFT code, with a search for lower electronic states (101 atoms): 1,354 s on 16 vCPUs (AMD EPYC).", "r²SCAN+rVV10 force constants by finite differences in our DFT code, 5 runs (37 to 101 atoms): 196 to 4,291 s each on 16 vCPUs (AMD EPYC, Intel Xeon)."]}